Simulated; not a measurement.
{"formula": "Mn2Rh3Si", "space_group": "Cmmm", "property": "relaxed structure and formation energy", "method": {"name": "r²SCAN", "program": "dft", "known_error": "On magnetic metals in our tests, it missed measured formation enthalpies by 0.08 eV per atom and volumes by 2% on average. Its competing phases and elements may have used any of our builds. Put on one zero, their energies agreed within 0.13 meV per atom in nine of ten, but about one magnetic run in fifty ended in another state."}, "notes": ["A learned potential took the relaxation's first steps, and DFT finished it. No distortion of lower symmetry was looked for, except any that an order of spins or orbitals brings, so the crystal may be unstable against one.", "The hull is built from a list of measured and predicted phases of these elements, in the same method. Most of those were relaxed by a learned potential and then loosely by DFT, which in a few left the potential's cell as it was.", "In our tests the cohesive energies of 22 transition metals missed by 0.4 eV per atom on average, and a compound carries its elements' errors in proportion.", "The states at the Fermi level are averaged over about 0.1 eV.", "A label such as Mn1 counts that element's sites, in the structure's order.", "The formation energy is relative to antiferromagnetic δ-Mn (lower in r²SCAN than its usual form), fcc Rh and diamond Si.", "Our list of phases has no other structure of this formula, so none was compared.", "r²SCAN can give a metal moments that are too large, or that the real one lacks, and can choose the wrong order.", "r²SCAN's large moments on Mn made several metals' volumes over 5% too large in our tests."], "structure": {"cell": {"a": 4.221, "b": 12.678, "c": 6.056}, "sites": [["Mn", "2a", 0, 0, 0], ["Mn", "2d", 0, 0, 0.5], ["Mn", "4i", 0, 0.3336, 0], ["Rh", "4l", 0, 0.5, 0.2597], ["Rh", "8n", 0, 0.1718, 0.2686], ["Si", "4j", 0, 0.3398, 0.5]], "relaxed_in": "r²SCAN", "before_relaxation": {"source": "a calculated one from the Alexandria database", "space_group": "Cmmm", "cell": {"a": 4.248, "b": 12.785, "c": 6.067}, "sites": [["Mn", "2a", 0, 0, 0], ["Mn", "2d", 0, 0, 0.5], ["Mn", "4i", 0, 0.3333, 0], ["Rh", "4l", 0, 0.5, 0.2578], ["Rh", "8n", 0, 0.1713, 0.2667], ["Si", "4j", 0, 0.3399, 0.5]]}}, "values": {"formation_energy_eV_per_atom": -0.673, "energy_above_hull_meV_per_atom": 0, "cohesive_energy_eV_per_atom": 5.25, "band_gap_eV": 0.0, "states_at_fermi_level_per_eV_per_atom": 0.23, "unenhanced_sommerfeld_coefficient_mJ_per_K2_per_mol_of_atoms": 0.53, "density_g_per_cm3": 9.16, "volume_Å3_per_atom": 13.5, "magnetic_order": "ferromagnetic", "kind_of_order_is_decided_in_this_method": true, "net_moment_μB_per_formula_unit": 9.3, "dimensions_of_bonding": 3, "is_polar": false, "nearest_neighbours_Å": {"Rh–Si": 2.5, "Mn–Rh": 2.56}, "neighbours": {"Mn1": "8 Rh (4 at 2.63 and 4 at 2.72 Å) and 6 Mn (4 at 2.98 and 2 at 3.03 Å)", "Mn2": "8 Rh (4 at 2.56 and 4 at 2.59 Å), 4 Si at 2.93 Å and 2 Mn at 3.03 Å", "Mn3": "8 Rh (2 at 2.62, 2 at 2.63 and 4 at 2.67 Å), 4 Mn (2 at 2.98 and 2 at 2.99 Å) and 2 Si at 3.03 Å", "Rh1": "2 Si at 2.50 Å, 6 Mn (2 at 2.56 and 4 at 2.63 Å) and 5 Rh (1 at 2.91 and 4 at 3.03 Å)", "Rh2": "3 Si (2 at 2.54 and 1 at 2.55 Å), 5 Mn at 2.59 to 2.72 Å and 5 Rh (1 at 2.80, 2 at 2.89 and 2 at 3.03 Å)", "Si": "8 Rh (2 at 2.50, 4 at 2.54 and 2 at 2.55 Å) and 4 Mn (2 at 2.93 and 2 at 3.03 Å)"}, "shortest_distances_of_other_pairs_Å": {"Si–Si": 3.1}, "lowest_mixture_of_other_formulas": [{"formula": "Mn3Rh4Si", "space_group": "I4/mmm", "share_of_atoms": 0.667, "formation_energy_eV_per_atom": -0.621, "structure_is_from": "Alexandria"}, {"formula": "Rh2MnSi", "space_group": "Fm-3m", "share_of_atoms": 0.333, "formation_energy_eV_per_atom": -0.743, "structure_is_from": "the Materials Project"}], "energy_above_that_mixture_meV_per_atom": -11}, "notes_on_the_results": {"notes": ["The relaxed crystal is itself among the listed phases, one from Alexandria.", "Its electrons could fill whole bands, but these overlap the next by at least 1.16 eV."]}, "run_times": {"relaxation_and_ground_state": ["The learned potential PET-OMat, first guess at the structure, which DFT may not use (12 atoms): 7 s on 4 vCPUs (AMD EPYC).", "r²SCAN single point (12 atoms, 72 k-points, spin-polarised): 13 s on 4 vCPUs (AMD EPYC).", "r²SCAN single point, 27 runs (spin-polarised): from 9 s (12 atoms, 320 k-points, light settings) to 72 s (48 atoms, 96 k-points, light settings) on 16 vCPUs (AMD EPYC), summing to 10 min.", "r²SCAN relaxation, 4 runs (spin-polarised): from 15 s (12 atoms, 216 k-points, 5 steps) to 45 s (24 atoms, 135 k-points, 6 steps) on 16 vCPUs (AMD EPYC), summing to 1.9 min.", "r²SCAN single point with band energies (12 atoms, 576 k-points, bands at 220 k-points, spin-polarised): 38 s on 16 vCPUs (AMD EPYC).", "Together these used 3.4 vCPU-hours."]}}